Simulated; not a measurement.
{"formula": "VAu2", "space_group": "Immm", "property": "Bader charges", "method": {"name": "r²SCAN, with Bader's analysis of the density", "program": "our DFT code", "known_error": "In our tests on over 100 crystals, our DFT code's and VASP's mean charges of an element differed by 0.01 e in the median, and by about 0.3 e at most, in perchlorates, where our DFT code's match a calculation with all the electrons."}, "notes": ["A Bader charge is not an oxidation state: in a salt it's usually smaller, and in an alloy it also counts how the atoms share the space.", "Our own script averages the atoms' charges, and gives any maximum of the density on a bond between two like atoms of a non-metal or metalloid to those atoms.", "Electrons between the atoms, as in an electride, count as an atom's unless the density has a maximum there.", "The values leave out spin–orbit coupling.", "The remaining notes are on the crystal's structure and ground state.", "A measured crystal that otherwise matches it is reported with a distortion to a lower symmetry, which the calculated one lacks.", "r²SCAN can give a metal moments that are too large, or that the real one lacks, and can choose the wrong order.", "r²SCAN's large moments on V made several metals' volumes over 5% too large in our tests."], "caution": "The crystal's structure or ground state is in some doubt; see the notes after the results.", "structure": {"cell": {"a": 3.265, "b": 3.576, "c": 8.574}, "sites": [["V", "2a", 0, 0, 0], ["Au", "4i", 0, 0, 0.3368]], "relaxed_in": "r²SCAN", "starting_structure": "a measured one from the Crystallography Open Database"}, "values": {"mean_charges_e": {"V": 1.26, "Au": -0.63}, "mean_basin_volumes_Å3": {"V": 10.6, "Au": 19.7}}, "ground_state": {"method": "r²SCAN", "program": "our DFT code", "energy_above_hull_meV_per_atom": 0, "magnetic_order": "antiferromagnetic"}, "notes_on_the_results": {"notes": ["The remaining notes are on the crystal's structure and ground state.", "The crystal's relaxation began in space group Cmcm with 6 atoms in the primitive cell, and ended within 0.03 Å of the higher symmetry of space group Immm.", "Learned potentials relaxed some other structures of this formula and put them higher, and DFT didn't calculate them, so one may still be lower."]}, "run_times": {"this_property": ["Our DFT code, r²SCAN single point with Bader charges (12 atoms, 480 k-points, spin-polarised): 41 s on 16 vCPUs (AMD EPYC)."]}}